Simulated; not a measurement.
{"formula": "ZrV2", "space_group": "Fd-3m", "property": "orbital make-up of the electronic states", "method": {"name": "r²SCAN, with Löwdin's projections of the states", "program": "our DFT code", "known_error": "In our tests on 61 crystals, our DFT code and VASP agreed within 0.05 eV on a centre and 1 point on a share nine times in ten, but another choice of orbitals often changes a share by 10 to 60% of itself, and typically moves a centre by 0.1 eV, or by 0.3 for an early metal's d and 0.7 for a metal's p."}, "notes": ["Our DFT code projects the states on free atoms' orbitals, made orthogonal by Löwdin's method, and our own script averages over energy, so counts and shares are approximate.", "A shell's centre is the mean energy of the middle 80% of its filled states, over all its element's atoms, and its marks are the means around their 10% and 90% points. Its count includes its share of the bonds, so a formally empty shell has one too.", "Energies are from the Fermi level, and states are counted down to −17 eV. A shell may have gaps between its marks, so its centre is a mean and needn't be a level. Weight in a distant band can pull a mark far out, and the centre too.", "Densities of states are of both spins, and are converged to about 5%, except beside narrow peaks and in dips. Those at the Fermi level are averaged over about 0.1 eV, so beside a steep edge they take in its tail.", "The rest of the states lies in shells that aren't named, such as most elements' outer s, or in no orbital, as between the atoms. Most metals' empty p shells aren't projected on, so their neighbours' counts and shares take in part of that weight.", "The remaining notes are on the crystal's structure and ground state.", "A real form can lie above another if it is made at high pressure or temperature. DFT can also misrank two forms, as r²SCAN puts rutile above anatase, and hcp Co above bcc.", "r²SCAN can give a metal moments that are too large, or that the real one lacks, and can choose the wrong order."], "caution": "The crystal's structure or ground state is in some doubt; see the notes after the results.", "structure": {"origin_choice": 2, "cell": {"a": 7.42}, "sites": [["Zr", "8a", 0.125, 0.125, 0.125], ["V", "16d", 0.5, 0.5, 0.5]], "relaxed_in": "r²SCAN", "starting_structure": "a measured one from the Crystallography Open Database"}, "values": {"filled_shells": {"Zr 4d": {"electrons_per_atom": 3.2, "centre_eV": -1.21, "lower_mark_eV": -2.8, "upper_mark_eV": -0.2}, "V 3d": {"electrons_per_atom": 3.9, "centre_eV": -1.1, "lower_mark_eV": -2.5, "upper_mark_eV": -0.3}}, "states_at_the_fermi_level_per_eV_per_atom": 1.42, "mean_states_per_eV_per_atom_in_ranges_from_the_fermi_level": {"−1.5 to 0 eV": 1.86, "−0.3 to 0 eV": 1.88, "0 to 0.3 eV": 1.49, "0 to 1.5 eV": 0.8}, "shares_at_the_fermi_level_percent": {"V 3d": 55, "Zr 4d": 28, "the rest": 17}, "states_at_the_fermi_level_per_eV_per_atom_of_its_element": {"Zr 4d": 1.19, "V 3d": 1.17}}, "ground_state": {"method": "r²SCAN", "program": "our DFT code", "energy_above_hull_meV_per_atom": 63, "magnetic_order": "antiferromagnetic", "kind_of_order_is_decided_in_this_method": false}, "notes_on_the_results": {"notes": ["Within 1.5 eV of the Fermi level the density of states, per eV and atom and averaged over about 0.1 eV, is highest (2.66) at −0.35 eV. It stays above half of that from −1.18 to +0.28 eV. Within 1.5 eV of the Fermi level it is lowest (0.26) at +0.60 eV.", "The remaining notes are on the crystal's structure and ground state.", "Another structure of this formula, one from the Materials Project in space group P6_3/mmc, lies 15 meV per atom below the crystal.", "The magnetic order is undecided, since the lowest states are too close to rank with confidence.", "In its magnetic order, a distortion strains the crystal by up to 0.3%, which is averaged out in the structure that is given."]}, "run_times": {"this_property": ["Our DFT code, r²SCAN single point with density of states (6 atoms, 10×10×10 k-mesh, 18×18×18 k-mesh for the density of states, spin-polarised): 45 s on 16 vCPUs (AMD EPYC)."]}}